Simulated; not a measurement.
{"formula": "Y2CSe", "space_group": "R3m", "property": "refractive index and optical absorption", "method": {"name": "r²SCAN by independent particles, moved to HSE06's gap, without excitons, local fields, phonons or spin–orbit coupling", "program": "dft", "known_error": "In our tests on 54 crystals with direct gaps over 1.2 eV, it missed the refractive index measured below the gap by 3% on average, while Abbe numbers were about a quarter too high, and absorption near the edge was often only half the measured."}, "notes": ["Coordinates of k are in the reciprocal axes of the conventional cell."], "caution": "Some of these results are doubtful; see the notes after them.", "values": {"refractive_index_at_long_wavelengths": 3.27, "electronic_permittivity": 10.7, "refractive_index_at_589_nm": 3.3, "refractive_index_at_589_nm_by_polarisation": {"across c": 3.13, "along c": 3.66}, "birefringence_at_long_wavelengths": 0.07, "birefringence_at_589_nm": 0.529, "abbe_number": null, "onset_of_direct_absorption_at_1_per_μm_eV": 1.09, "onset_above_band_gap_eV": 0.12, "onset_of_direct_absorption_at_10_per_μm_eV": 1.43, "direct_absorption_at_589_nm_per_μm": 22, "efficiency_of_an_ideal_solar_cell_0.5_μm_thick_by_direct_absorption_percent": 27.5}, "structure": {"cell": {"a": 3.736, "c": 20.142}, "sites": [["Y", "3a", 0, 0, 0], ["Y", "3a", 0, 0, 0.2], ["C", "3a", 0, 0, 0.5989], ["Se", "3a", 0, 0, 0.7677]], "relaxed_in": "r²SCAN", "starting_structure": "a calculated one from the Alexandria database"}, "ground_state": {"method": "r²SCAN", "program": "dft", "energy_above_hull_meV_per_atom": 72, "magnetic_order": "none"}, "notes_on_the_results": {"notes": ["Every transition is moved up by 0.38 eV, which makes the least direct gap 1.09 eV, as in HSE06. The band gap in HSE06 is 0.96 eV, and without phonons nothing is absorbed between the two.", "The transition across r²SCAN's least direct gap, at the zone-boundary point k = (0, 0.5, 1), is allowed: its Kane energy 2|p|²/m is 1.27 eV, as a mean over polarisations (1.9 across c and 0.00 along c).", "Some polarisation reaches 1 per μm at 1.09 eV, and at 1.37 eV all of them do, a spread of 0.28 eV. By axis, it is first reached at 1.09 eV across c and 1.37 eV along c.", "Up to 8 eV, the mean ε₂, smoothed by 0.1 eV, has peaks of 7.3 at 2.5 eV and 9.6 at 5.5 eV.", "Light of 589 nm lies above the direct gap, so the index there is the real part of a complex one, which we haven't tested and which can change fast with the wavelength. The mean index doesn't rise from 656 nm to 486, where it is 3.42 and 3.12, so it has no Abbe number.", "Sunlight (AM1.5G) offers 50.2 mA/cm² above the band gap of 0.96 eV, of which a film 500 nm thick on a mirror, with no reflection at its front, absorbs 44.4 by direct transitions. With only the radiative loss of a perfect absorber with that gap, a film's efficiency would be 27.5%.", "Spin–orbit coupling, which is left out, narrows the band gap by 0.07 eV, and may move the onsets by as much.", "The onsets share the error of HSE06's gap. In our tests on 27 semiconductors to which it gave under 1 eV, HSE06 missed the measured gap by 0.2 eV on average.", "The remaining notes are on the crystal's structure and ground state.", "The crystal lies 72 meV per atom above another structure of this formula, one from Alexandria in space group R-3m.", "At its size, the gap in r²SCAN is typically 20 to 40% too narrow, by our tests, and can be under half the real one."]}, "run_times": {"this_property": ["HSE06 single point with band energies (4 atoms, 196 k-points, bands at 3 k-points): 23 s on 16 vCPUs (Intel Xeon).", "r²SCAN single point with independent-particle optics (4 atoms, 400 k-points, 48 bands, k·p interpolation between the k-points): 29 s on 4 vCPUs (Intel Xeon).", "r²SCAN single point with independent-particle optics (4 atoms, 400 k-points, 1 k-point for the optics, 17 empty bands): 12 s on 4 vCPUs (Intel Xeon).", "Together these used 8.9 vCPU-minutes."]}}